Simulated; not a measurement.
{"formula": "HgPSe2S", "space_group": "P-1", "property": "orbital make-up of the electronic states", "method": {"name": "r²SCAN+rVV10, with Löwdin's projections of the states", "program": "our DFT code", "known_error": "In our tests on 61 crystals, our DFT code and VASP agreed within 0.05 eV on a centre and 1 point on a share nine times in ten, but another choice of orbitals often changes a share by 10 to 60% of itself, and typically moves a centre by 0.1 eV, or by 0.3 for an early metal's d and 0.7 for a metal's p."}, "notes": ["Our DFT code projects the states on free atoms' orbitals, made orthogonal by Löwdin's method, and our own script averages over energy, so counts and shares are approximate.", "A shell's centre is the mean energy of the middle 80% of its filled states, over all its element's atoms, and its marks are the means around their 10% and 90% points. Its count includes its share of the bonds, so a formally empty shell has one too.", "Energies are from the valence-band top, and states are counted down to −17 eV. A shell may have gaps between its marks, so its centre is a mean and needn't be a level. Weight in a distant band can pull a mark far out, and the centre too.", "The shares of the highest filled and the lowest empty state are means over any states that are degenerate with them. Those within 0.3 eV can differ, since a flatter band nearby can outweigh that state.", "These states are calculated without spin–orbit coupling, which would split Hg 5d and Se 4p.", "The remaining notes are on the crystal's structure and ground state.", "The gap in r²SCAN+rVV10 is typically 20 to 30% too narrow, by our tests."], "caution": "Some of these results are doubtful; see the notes after them.", "structure": {"cell": {"a": 6.336, "b": 6.812, "c": 7.271, "alpha": 97.77, "beta": 104.84, "gamma": 117.86}, "sites": [["Hg", "2i", 0.1453, 0.2873, 0.5082], ["P", "2i", 0.4397, 0.9426, 0.3299], ["Se", "2i", 0.2615, 0.7776, 0.7439], ["Se", "2i", 0.5761, 0.3914, 0.7526], ["S", "2i", 0.1013, 0.9012, 0.2005]], "relaxed_in": "r²SCAN+rVV10", "starting_structure": "a calculated one from the Open Quantum Materials Database"}, "values": {"filled_shells": {"Hg 5d": {"electrons_per_atom": 9.9, "centre_eV": -6.53, "lower_mark_eV": -7.1, "upper_mark_eV": -5.6}, "P 3p": {"electrons_per_atom": 3.0, "centre_eV": null, "lower_mark_eV": null, "upper_mark_eV": -2.8}, "Se 4p": {"electrons_per_atom": 4.5, "centre_eV": -2.54, "lower_mark_eV": -6.3, "upper_mark_eV": -0.6}, "S 3p": {"electrons_per_atom": 4.6, "centre_eV": -2.42, "lower_mark_eV": -6.1, "upper_mark_eV": -0.5}}, "shares_within_0.3_eV_of_the_valence_band_top_percent": {"Se 4p": 53, "S 3p": 37, "Hg 5d": 4, "P 3p": 1, "the rest": 5}, "shares_within_0.3_eV_of_the_conduction_band_bottom_percent": {"Se 4p": 38, "S 3p": 5, "P 3p": 5, "Hg 5d": 3, "the rest": 50}, "shares_of_the_highest_filled_state_percent": {"Se 4p": 46, "S 3p": 42, "Hg 5d": 5, "P 3p": 2, "the rest": 5}, "shares_of_the_lowest_empty_state_percent": {"Se 4p": 37, "Hg 5d": 5, "S 3p": 4, "P 3p": 3, "the rest": 51}}, "ground_state": {"method": "r²SCAN+rVV10", "program": "our DFT code", "energy_above_hull_meV_per_atom": 0, "magnetic_order": "none"}, "notes_on_the_results": {"notes": ["Part of P 3p lies far down, among the s bands, which pull its lower mark down to −13.3 eV, and can pull its centre too, which comes out at −6.74 eV, so neither is given as a value.", "The rest of the states lies in shells that aren't named, such as most elements' outer s, or in no orbital, as between the atoms. At the conduction-band bottom it is so large that the named shells are a poor description. Most metals' empty p shells aren't projected on, so their neighbours' counts and shares take in part of that weight.", "The remaining notes are on the crystal's structure and ground state.", "The crystal's relaxation moved far from the starting structure."]}, "run_times": {"this_property": ["Our DFT code, r²SCAN+rVV10 single point with density of states (10 atoms, 100 k-points, 900-point k-mesh for the density of states): 37 s on 16 vCPUs (AMD EPYC)."]}}